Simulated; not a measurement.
{"formula": "Ag3P2O7", "space_group": "Imma", "property": "magnetic ordering temperature, exchange couplings and magnons", "method": {"name": "r²SCAN fit to collinear orders' energies, with a classical Monte Carlo", "program": "The DFT code and UppASD 6.0.2", "known_error": "Our tests had too few crystals with such spins to give its error."}, "notes": ["The couplings are from the energies of collinear orders, with the relaxed crystal held. 15 runs were made, in cells of up to 48 atoms. The k-meshes have 30 to 60 points.", "The model leaves out anisotropy, which can hold a collinear order against a small gain.", "The Curie–Weiss temperature is much rougher than an ordering temperature, and can have the wrong sign where couplings compete.", "A coupling's neighbours are the number of such pairs that an atom of its first site has, on average.", "With the same couplings, quantum spins S would have mean-field and Curie–Weiss temperatures (S + 1)/S times as large as these classical ones.", "An element's sites are numbered as they come in the structure.", "The remaining notes are on the crystal's structure and ground state.", "r²SCAN can choose the wrong magnetic order, or give one to a crystal that really has none."], "caution": "The crystal's structure or ground state is in some doubt; see the notes after the results.", "structure": {"cell": {"a": 8.686, "b": 14.099, "c": 5.568}, "sites": [["Ag", "4c", 0.25, 0.25, 0.25], ["Ag", "8f", 0.2075, 0, 0], ["P", "8h", 0, 0.1461, 0.6132], ["O", "4e", 0, 0.25, 0.7358], ["O", "8h", 0, 0.0754, 0.8156], ["O", "16j", 0.1473, 0.139, 0.4618]], "relaxed_in": "r²SCAN", "starting_structure": "a calculated one from the Open Quantum Materials Database"}, "values": {"neel_temperature_K": null, "mean_field_temperature_K": null, "curie_weiss_temperature_K": -149, "model_keeps_the_order": false, "magnon_bandwidth_meV": null, "mean_spins_with_what_they_induce_μB": {"Ag1": 0.9}, "chief_couplings": [{"pair": "Ag1–Ag1", "distance_Å": 4.34, "neighbours": 2, "spins": "opposed", "J_meV": -14.4}, {"pair": "Ag1–Ag1", "distance_Å": 5.57, "neighbours": 2, "spins": "parallel", "J_meV": 0.9}, {"pair": "Ag1–Ag1", "distance_Å": 7.06, "neighbours": 4, "spins": "opposed", "J_meV": -0.7}, {"pair": "Ag1–Ag1", "distance_Å": 8.69, "neighbours": 2, "spins": "parallel", "J_meV": -1.5}, {"pair": "Ag1–Ag1", "distance_Å": 8.74, "neighbours": 4, "spins": "parallel", "J_meV": -1.4}]}, "ground_state": {"method": "r²SCAN", "program": "dft", "energy_above_hull_meV_per_atom": 0, "magnetic_order": "antiferromagnetic"}, "notes_on_the_results": {"notes": ["These values belong to the calculated collinear order, which may well not be the real one, and another order would have others. With no atom moved, an order that alternates from cell to cell lies 4.4 meV per magnetic atom lower than the order that the search found.", "They are fitted to E = −Σ J e·e over pairs of unit vectors, so a positive J favours parallel spins. There are 7 couplings, out to 8.7 Å, which take in those of longer bonds. Of the couplings, 2 are too small to tell from none, and taken as none. The fit misses the energies by 0.72 meV per spin, where those energies span 38 meV per spin. So large a misfit could hide weak couplings that matter, so the results are rough. Divalent silver is like divalent copper, for which KCuF₃ came out over four times too warm, and it has hardly been tested here. One of the orders lies 4.7 meV per spin below the calculated order.", "All of one atom's couplings add up to: Ag1 +24.7 meV. In such a sum each counts as positive where it favours this order. In the model, parallel spins lie 32 meV per spin above this order, with the structure held.", "Cooled in UppASD, the model ends in another collinear order, 5.8 meV per spin below this order. That gain is 31.9% of the cooled state's energy. In that state the Ag1–Ag1 pairs at 8.74 Å that are parallel in this order have a mean cosine of −1.00.", "In a classical Monte Carlo (UppASD) the cooled state orders at 83 K, against 141 K in mean field. Since that state isn't the collinear order that was calculated, neither of its temperatures is given as a value.", "The remaining notes are on the crystal's structure and ground state.", "The crystal's relaxation began in space group C2/c with 24 atoms in the primitive cell, and ended within 0.03 Å of the higher symmetry of space group Imma.", "Without a U, the gap in r²SCAN of a compound with moments on an open d shell can be several times too narrow."]}, "run_times": {"this_property": ["r²SCAN single point, 15 runs (spin-polarised): from 17 s (24 atoms, 60 k-points) to 81 s (48 atoms, 36 k-points) on 16 vCPUs (AMD EPYC), summing to 10 min.", "UppASD, classical Heisenberg Monte Carlo temperature scan with the model's ground state (2 spins and 14 couplings per cell, supercells of some thousands of spins): 22 s on 16 vCPUs (Intel Xeon).", "Together these used 2.8 vCPU-hours."]}}